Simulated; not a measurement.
{"formula": "Li2CdSiS4", "space_group": "Pmn2_1", "property": "point defect", "of": {"defect": "Li on Cd's site"}, "method": {"name": "r²SCAN supercell at one k-point, searched from several starting structures in PBEsol, corrected for its size, and set against HSE06's band edges", "program": "VASP 6.6.1, with our DFT code for the band edges and the permittivity, and pydefect 0.10.1 for the correction", "known_error": "This sort of defect wasn't checked systematically, but donors' levels deeper than 0.1 eV were 0.4 eV from measured ones on average, and anion vacancies' 0.6 eV, and localised holes were up to 0.8 eV too deep; formation energies were 0.5 eV off for Schottky and Frenkel pairs, nearly all in halides, and a like calculation of neutral oxygen vacancies was 0.8 eV off."}, "notes": ["Charges from +3 to −1 were calculated, in a supercell of 64 atoms whose images lie 12.0 Å apart. There, at one mean-value k-point, away from Γ, VASP relaxed 15 defect structures with PBEsol, and then, with r²SCAN, the best at each charge that the defect held. A relaxation stops, often at its first step in the second functional, once it is predicted to gain under 4 meV more in the first or 8 meV in the second, and that gain is counted. One that runs out of steps may have up to 50 meV left. The size correction (after Kumagai and Oba) uses a static permittivity of 6.3 to 8.1 by axis.", "This Li has no valence electron left to give once the defect's charge is −1, so at +1 the further holes are on the host's atoms. Only the nearest neighbours are listed, so longer bonds may be left out. HSE06 often makes so wide a gap too narrow, by a few tenths of an eV or, in the widest, by over 2 eV, so levels may lie further from one edge or both than is given, and one just inside the true gap may be missed. The edges' error also passes into the formation energies of charged states, and of those with a shallow or localised carrier.", "The remaining notes are on the crystal's structure and ground state.", "The gap in r²SCAN is typically 20 to 30% too narrow, by our tests."], "caution": "Some of these results are doubtful; see the notes after them.", "structure": {"cell": {"a": 7.662, "b": 6.801, "c": 6.342}, "sites": [["Li", "4b", 0.2457, 0.1702, 0], ["Cd", "2a", 0, 0.3554, 0.4998], ["Si", "2a", 0, 0.6756, 1.0006], ["S", "2a", 0, 0.3761, 0.903], ["S", "2a", 0, 0.6947, 0.3361], ["S", "4b", 0.223, 0.8282, 0.8825]], "relaxed_in": "r²SCAN", "starting_structure": "a calculated one from the Open Quantum Materials Database"}, "values": {"host_band_gap_eV": 3.87, "stable_charges": [1, 0, -1], "transition_levels": [{"charges": "+1/0", "above_valence_band_eV": null, "below_conduction_band_eV": null}, {"charges": "0/-1", "above_valence_band_eV": 0.9, "below_conduction_band_eV": 2.97, "kind": "hole localised at the defect"}], "formation_energy_with_fermi_level_at_valence_band_top_eV": {"+1": 0.84, "0": 0.93, "-1": 1.82}, "formation_energy_with_fermi_level_in_mid_gap_eV": -0.11, "growth_for_these_energies": {"favours_the_defect": "most", "chemical_potentials_from_elements_at_0_K_eV": {"Li": -2.43, "Cd": -1.88}, "in_equilibrium_with": ["elemental S", "solid Li₄SiS₄ (structure by analogy)", "solid Li₂SiS₃ from the Materials Project"]}, "opposite_growth": {"chemical_potentials_from_elements_at_0_K_eV": {"Li": -1.92, "Cd": -0.4}, "in_equilibrium_with": ["elemental Si", "solid Cd₄SiS₆ from the Materials Project", "solid CdS from the Materials Project"], "adds_to_formation_energy_eV": 0.98}, "unpaired_electrons": {"+1": 0, "0": 1, "-1": 0}, "capture_of_a_carrier": {"charge_before": 0, "captures": "electron", "zero_phonon_line_eV": 2.97, "relaxation_energy_eV": 0.7, "mean_phonon_energy_meV": 44, "huang_rhys_factor": 16.0, "classical_barrier_to_nonradiative_capture_eV": 1.84, "emission_peak_if_radiative_eV": 2.27, "emission_width_at_300_K_eV": 0.5}}, "ground_state": {"method": "r²SCAN", "program": "our DFT code", "energy_above_hull_meV_per_atom": 0, "magnetic_order": "none"}, "notes_on_the_results": {"notes": ["Aligned by the mean electrostatic potential, HSE06's valence-band top lies 0.46 eV below r²SCAN's, and its conduction-band bottom 0.17 eV above r²SCAN's, whose gap is 3.23 eV with the supercell's settings. Unless it is said below, a deep level stays put while those edges move, so its depth changes by that edge's shift.", "The level (+1/0) isn't settled, since if the localised hole comes out too deep, it comes out too near the valence band. The crossing (+1/−1) doesn't depend on that, and lies 0.49 eV above the valence-band top. At the level (0/−1) the hole is localised on a single S (one with 3 Li and 1 Si neighbours). Its energy is taken from the orbital that it empties, in the distorted cell with that orbital filled, since r²SCAN would spread it out, and moves with the valence-band top from r²SCAN to HSE06.", "At a charge of −1, it has 4 S at 2.45 to 2.54 Å, where Cd had 4 S at 2.53 to 2.57 Å. At a charge of +1, it has 4 S at 2.44 to 2.81 Å, where Cd had 4 S at 2.53 to 2.57 Å, and lies 0.6 Å off the site, and one S atom has moved 0.9 Å towards the defect's site, and two S have formed a bond of 2.14 Å. At a charge of 0 the defect has the localised hole. 69% of its orbital is on one S, with 6% on another S nearby. The first S's bond to Si, of 2.09 Å, lengthens by 0.08 Å, and its 3 bonds to Li, of 2.40 to 2.51 Å, lengthen by between 0.17 and 0.28 Å. The S moves 0.22 Å relative to those neighbours.", "At a charge of 0 the defect can capture an electron from the conduction-band bottom, which frees 2.97 eV. The atoms then move, by 2.8 amu^½ Å in mass-weighted distance, and give 0.70 eV to phonons, so the emission peaks at 2.27 eV. Of that relaxation, 0.17 eV is the correction for the cell's size, mostly for the ions' polarisation beyond it. The motion and its forces are only those within the cell. By the forces that set off that motion, the phonons' mean energy is 44 meV, and so the Huang–Rhys factor is 16. That makes the band 0.41 eV wide at half its height in the cold, and 0.50 eV at 300 K. The two states' parabolas cross 1.8 eV up, which is the classical barrier to capture without light. Any error in HSE06's gap passes into these energies. Stiff modes rule the phonons' mean energy, so the Huang–Rhys factor is a lower bound. In our tests in GaN, this method's emission peaks were 0.15 to 0.9 eV too low.", "By this method a hole also traps itself in the perfect crystal, by 0.21 eV, so no more than the rest of its depth binds it to the defect.", "These numbers aren't settled, and are only for information. Counted from the valence-band top, the runs put the level (+1/0) at 0.08 eV.", "With the Fermi level less than 2.04 eV below the conduction-band bottom its energy is below zero, so it would form until it had pushed the Fermi level back."]}, "run_times": {"this_property": ["Our DFT code, r²SCAN single point (16 atoms, 36 k-points): 9 s on 4 vCPUs (AMD EPYC 9R45).", "Our DFT code, HSE06 single point with band energies (16 atoms, 3×3×3 k-mesh, bands at 2 k-points): 56 s on 16 vCPUs (AMD EPYC).", "Our DFT code, r²SCAN single point with band energies (16 atoms, 64 k-points, bands at 4 k-points): 23 s on 4 vCPUs (AMD EPYC).", "Our DFT code, r²SCAN DFPT Γ-point phonons, permittivity and Born charges with their ground state (16 atoms, 36 k-points, further k-points of its own for the field's response): 6 s on one H100 GPU.", "pydefect, finite-size charge corrections, 26 runs: 1 to 3 s each on 4 vCPUs, summing to 60 s.", "Its runs, timed or not, include those on the perfect crystal, and any on an element, but not those behind its hull of competing phases."]}}